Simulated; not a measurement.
{"formula": "In4CrBr7", "space_group": "C2/m", "property": "relaxed structure and formation energy", "method": {"name": "r²SCAN+U+rVV10 (U = 1 eV on Cr)", "program": "dft", "known_error": "On oxides and halides with a U in our tests, it missed measured formation enthalpies by 0.03 eV per atom and volumes by 2% on average. Its competing phases and elements may have used any of our builds. Put on one zero, their energies agreed within 0.13 meV per atom in nine of ten, but about one magnetic run in fifty ended in another state."}, "notes": ["A learned potential took the relaxation's first steps, and DFT finished it. No distortion of lower symmetry was looked for, except any that an order of spins or orbitals brings, so the crystal may be unstable against one.", "The hull is built from a list of measured and predicted phases of these elements, in the same method. Most of those were relaxed by a learned potential and then loosely by DFT, which in a few left the potential's cell as it was.", "The energies of the metals with a U, and of O₂, F₂ and Cl₂, each have a shift that is fitted to measured formation enthalpies.", "The states at the Fermi level are averaged over about 0.1 eV.", "A label such as In1 counts that element's sites, in the structure's order.", "The formation energy is relative to fcc In, Cr's fitted energy and solid Br₂.", "Our list of phases has no other structure of this formula, so none was compared.", "r²SCAN+U+rVV10 can choose the wrong magnetic order, or give one to a crystal that really has none."], "caution": "Some of these results are doubtful; see the notes after them.", "values": {"formation_energy_eV_per_atom": -0.795, "energy_above_hull_meV_per_atom": 49, "band_gap_eV": 0.0, "states_at_fermi_level_per_eV_per_atom": 0.26, "unenhanced_sommerfeld_coefficient_mJ_per_K2_per_mol_of_atoms": 0.61, "density_g_per_cm3": 4.94, "volume_Å3_per_atom": 30.0, "magnetic_order": "ferromagnetic", "kind_of_order_is_decided_in_this_method": false, "net_moment_μB_per_formula_unit": 3.29, "dimensions_of_bonding": 3, "is_polar": false, "nearest_neighbours_Å": {"Cr–Br": 2.54, "In–Br": 2.85}, "neighbours": {"In1": "8 Br at 3.14 to 3.64 Å [1 more Br at 4.17 Å]", "In2": "6 Br at 2.85 to 3.38 Å and 1 In at 3.08 Å", "Cr": "6 Br (2 at 2.54, 2 at 2.55 and 2 at 2.59 Å) [CrBr₆ octahedron]", "Br1": "2 Cr at 2.59 Å (180° apart) and 4 In (2 at 3.38 and 2 at 3.59 Å)", "Br2": "1 Cr at 2.54 Å and 4 In (2 at 3.35 and 2 at 3.57 Å)", "Br3": "1 Cr at 2.55 Å and 4 In (2 at 3.08 and 2 at 3.64 Å)", "Br4": "4 In (1 at 2.85, 1 at 3.14 and 2 at 3.21 Å)"}, "lowest_mixture_of_other_formulas": [{"formula": "In7Br9", "space_group": "Pa-3", "share_of_atoms": 0.667, "formation_energy_eV_per_atom": -0.812, "structure_is_from": "the Materials Project"}, {"formula": "CrBr2", "space_group": "C2/m", "share_of_atoms": 0.25, "formation_energy_eV_per_atom": -0.964, "structure_is_from": "the Materials Project"}, {"formula": "InBr", "space_group": "Cmcm", "share_of_atoms": 0.083, "formation_energy_eV_per_atom": -0.741, "structure_is_from": "the Materials Project"}], "energy_above_that_mixture_meV_per_atom": 49}, "structure": {"cell": {"a": 20.15, "b": 5.19, "c": 7.173, "beta": 106.26}, "sites": [["In", "4i", 0.3166, 0, 0.7792], ["In", "4i", 0.4253, 0, 0.3677], ["Cr", "2a", 0, 0, 0], ["Br", "2b", 0, 0.5, 0], ["Br", "4i", 0.0812, 0, 0.3419], ["Br", "4i", 0.1063, 0, 0.8722], ["Br", "4i", 0.2804, 0, 0.3246]], "relaxed_in": "r²SCAN+U+rVV10 (U = 1 eV on Cr)", "before_relaxation": {"source": "a calculated one from the Alexandria database", "space_group": "C2/m", "cell": {"a": 21.208, "b": 5.182, "c": 7.51, "beta": 107.36}, "sites": [["In", "4i", 0.3184, 0, 0.76], ["In", "4i", 0.4238, 0, 0.3673], ["Cr", "2a", 0, 0, 0], ["Br", "2b", 0, 0.5, 0], ["Br", "4i", 0.0766, 0, 0.332], ["Br", "4i", 0.1013, 0, 0.8865], ["Br", "4i", 0.2811, 0, 0.3195]]}}, "notes_on_the_results": {"notes": ["Through its 8 Br, In1 shares faces with 4 In and 2 Cr, edges with 2 In, and corners with 8 In. Through its 6 Br, In2 shares faces with 2 In, edges with 2 In and 2 Cr, and corners with 8 In (In–Br–In 106 to 180°) and 2 Cr. Through its 6 Br, Cr shares faces with 4 In, edges with 4 In, and corners with 4 In and 2 Cr (Cr–Br–Cr 180°).", "The magnetic order is undecided, since the lowest states are too close to rank with confidence.", "Occupations of the d shells' natural orbitals, out of 1 for each spin, with U = 1 eV on Cr: Cr, majority 0.99 × 3, 0.71, 0.39 and minority 0.21, 0.15, 0.06 × 2, 0.05.", "The electrons with a U may settle in several states, and this is the lowest that a search found in this cell.", "The crystal comes out as a metal with its U, which suits insulators: a U favours moments, and an order of charges or orbitals that would open a gap can be missed."]}, "run_times": {"relaxation_and_ground_state": ["The learned potential PET-OMat, first guess at the structure, which DFT may not use (12 atoms): 9 s on 4 vCPUs (AMD EPYC).", "r²SCAN+U+rVV10 single point, 8 runs (12 atoms, spin-polarised): from 14 s (15 k-points, light settings) to 42 s (30 k-points) on 4 vCPUs (Intel Xeon), summing to 3.8 min.", "r²SCAN+U+rVV10 single point, 12 runs (spin-polarised, light settings): from 7 s (12 atoms, 98 k-points) to 2.0 min (48 atoms, 60 k-points) on 16 vCPUs, summing to 5.3 min.", "r²SCAN+U+rVV10 search for the lowest filling of the orbitals, 2 runs (12 atoms, 9 k-points, spin-polarised, light settings): 28 to 38 s each on 4 vCPUs (Intel Xeon).", "r²SCAN+U+rVV10 relaxation, 4 runs (spin-polarised): from 40 s (12 atoms, 280 k-points, 2 steps) to 1.7 min (12 atoms, 135 k-points, 10 steps) on 16 vCPUs, summing to 4.9 min.", "r²SCAN+U+rVV10 single point with band energies, 3 runs (12 atoms, 280 k-points, spin-polarised): from 43 s (bands at 47 k-points) to 70 s (bands at 218 k-points) on 16 vCPUs (Intel Xeon), summing to 2.7 min.", "Together these used 3.8 vCPU-hours."]}}